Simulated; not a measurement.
{"formula": "SnSbTe2", "space_group": "P4/mmm", "property": "Bader charges", "method": {"name": "r²SCAN+rVV10, with Bader's analysis of the density", "program": "our DFT code", "known_error": "In our tests on over 100 crystals, our DFT code's and VASP's mean charges of an element differed by 0.01 e in the median, and by about 0.3 e at most, in perchlorates, where our DFT code's match a calculation with all the electrons."}, "notes": ["Sites are numbered by element in the order of the structure's list, and are given only where an element's atoms differ by 0.05 e or more.", "A Bader charge is not an oxidation state: in a salt it's usually smaller, and in an alloy it also counts how the atoms share the space.", "Our own script averages the atoms' charges, and gives any maximum of the density on a bond between two like atoms of a non-metal or metalloid to those atoms.", "Electrons between the atoms, as in an electride, count as an atom's unless the density has a maximum there.", "The values leave out spin–orbit coupling."], "values": {"mean_charges_e": {"Sn": 0.67, "Sb": 0.28, "Te": -0.47}, "charges_of_unlike_sites_e": {"Te1": -0.41, "Te2": -0.54}, "mean_basin_volumes_Å3": {"Sn": 25.6, "Sb": 29.1, "Te": 35.0}}, "structure": {"cell": {"a": 4.45, "c": 6.296}, "sites": [["Sn", "1a", 0, 0, 0], ["Sb", "1d", 0.5, 0.5, 0.5], ["Te", "1b", 0, 0, 0.5], ["Te", "1c", 0.5, 0.5, 0]], "relaxed_in": "r²SCAN+rVV10", "starting_structure": "a calculated one from the Alexandria database"}, "ground_state": {"method": "r²SCAN+rVV10", "program": "our DFT code", "energy_above_hull_meV_per_atom": 94, "magnetic_order": "none"}, "run_times": {"this_property": ["Our DFT code, r²SCAN+rVV10 single point with Bader charges (4 atoms, 1,694 k-points): 36 s on 4 vCPUs (Intel Xeon)."]}}